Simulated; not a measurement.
{"formula": "Ba2Ir3O10", "space_group": "C2/m", "property": "relaxed structure and formation energy", "method": {"name": "r²SCAN", "program": "our DFT code", "known_error": "On oxides and halides in our tests, it missed measured formation enthalpies by 0.07 eV per atom and volumes by 1% on average. Its competing phases and elements may have used any of our builds. Put on one zero, their energies agreed within 0.13 meV per atom in nine of ten, but about one magnetic run in fifty ended in another state."}, "notes": ["A learned potential took the relaxation's first steps, and DFT finished it. No distortion of lower symmetry was looked for, except any that an order of spins or orbitals brings, so the crystal may be unstable against one.", "The values with spin–orbit coupling rest on a further run, with no atom moved and the spins started along c. All the others leave it out. In our tests on six compounds, our DFT code and VASP differed by 0.01 eV per atom on average in the coupling's effect on the formation energy.", "The hull is built from a list of measured and predicted phases of these elements, in the same method. Most of those were relaxed by a learned potential and then loosely by DFT, which in a few left the potential's cell as it was.", "In our tests the cohesive energies of 22 transition metals missed by 0.4 eV per atom on average, and a compound carries its elements' errors in proportion.", "A label such as Ba1 counts that element's sites, in the structure's order.", "The formation energy is relative to bcc Ba, fcc Ir and O₂ molecules.", "Our list of phases has no other structure of this formula, so none was compared.", "Without a U, r²SCAN can turn an insulating oxide or halide with moments into a metal.", "The magnetic orders were compared without spin–orbit coupling, which is strong on Ir, and can change which is lowest.", "r²SCAN can give a metal moments that are too large, or that the real one lacks, and can choose the wrong order."], "caution": "Some of these results are doubtful; see the notes after them.", "structure": {"cell": {"a": 18.256, "b": 6.082, "c": 7.629, "beta": 112.65}, "sites": [["Ba", "4i", 0.114, 0, 0.7195], ["Ba", "4i", 0.2154, 0, 0.3035], ["Ir", "4g", 0, 0.2474, 0], ["Ir", "4i", 0.3226, 0, 0.9846], ["Ir", "4i", 0.4211, 0, 0.5332], ["O", "4e", 0.25, 0.25, 0], ["O", "4h", 0, 0.295, 0.5], ["O", "4i", 0.022, 0, 0.1752], ["O", "4i", 0.2707, 0, 0.7288], ["O", "4i", 0.3675, 0, 0.2613], ["O", "4i", 0.4754, 0, 0.816], ["O", "8j", 0.1087, 0.2555, 0.017], ["O", "8j", 0.1428, 0.2703, 0.4574]], "relaxed_in": "r²SCAN", "before_relaxation": {"source": "a calculated one from the Alexandria database", "space_group": "C2/m", "cell": {"a": 18.494, "b": 6.141, "c": 7.717, "beta": 112.55}, "sites": [["Ba", "4i", 0.1152, 0, 0.7203], ["Ba", "4i", 0.2155, 0, 0.3018], ["Ir", "4g", 0, 0.25, 0], ["Ir", "4i", 0.3233, 0, 0.986], ["Ir", "4i", 0.4206, 0, 0.5333], ["O", "4e", 0.25, 0.25, 0], ["O", "4h", 0, 0.2975, 0.5], ["O", "4i", 0.021, 0, 0.1731], ["O", "4i", 0.2722, 0, 0.7284], ["O", "4i", 0.3661, 0, 0.2608], ["O", "4i", 0.4742, 0, 0.8146], ["O", "8j", 0.1089, 0.2535, 0.0152], ["O", "8j", 0.1424, 0.2687, 0.455]]}}, "values": {"formation_energy_eV_per_atom": -1.494, "energy_above_hull_meV_per_atom": 28, "cohesive_energy_eV_per_atom": 5.08, "band_gap_eV": 0.0, "states_at_fermi_level_per_eV_per_atom": 0.17, "unenhanced_sommerfeld_coefficient_mJ_per_K2_per_mol_of_atoms": 0.4, "density_g_per_cm3": 8.59, "volume_Å3_per_atom": 13.03, "magnetic_order": "antiferromagnetic", "kind_of_order_is_decided_in_this_method": true, "net_moment_μB_per_formula_unit": 0.0, "formation_energy_with_spin_orbit_eV_per_atom": -1.514, "band_gap_with_spin_orbit_eV": 0.0, "states_at_fermi_level_with_spin_orbit_per_eV_per_atom": 0.29, "dimensions_of_bonding": 3, "is_polar": false, "nearest_neighbours_Å": {"Ir–O": 1.81, "Ba–O": 2.65}, "neighbours": {"Ba1 and Ba2": "12 O at 2.65 to 3.07 Å [more O from 3.28 Å]", "Ir1 and Ir2": "6 O at 1.81 to 2.05 Å [IrO₆ octahedron, uneven bonds, angles 79 to 100°]", "Ir3": "6 O at 1.84 to 2.00 Å [IrO₆ octahedron, angles 77 to 99°]", "O1": "2 Ir at 2.05 Å (180° apart) and 4 Ba (2 at 2.99 and 2 at 3.03 Å)", "O2": "2 Ir at 1.99 Å (103° apart) and 2 Ba at 2.77 Å", "O3": "2 Ir at 1.95 Å (101° apart) and 1 Ba at 2.89 Å", "O4": "1 Ir at 1.81 Å and 4 Ba (1 at 2.83, 1 at 3.00 and 2 at 3.07 Å)", "O5": "2 Ir at 1.92 and 1.95 Å (175° apart) and 3 Ba (1 at 2.92 and 2 at 3.06 Å)", "O6": "3 Ir (1 at 2.00 and 2 at 2.01 Å)", "O7": "2 Ir at 1.94 and 1.95 Å (132° apart) and 2 Ba at 2.78 Å", "O8": "1 Ir at 1.84 Å and 3 Ba (1 at 2.65, 1 at 2.79 and 1 at 2.89 Å)"}, "shortest_distances_of_other_pairs_Å": {"Ir–Ir": 3.01, "Ba–Ir": 3.48}, "lowest_mixture_of_other_formulas": [{"formula": "Ba4Ir6O19", "space_group": "I23", "share_of_atoms": 0.967, "formation_energy_eV_per_atom": -1.574, "structure_is_by_analogy": true}, {"formula": "O2", "space_group": "C2/m", "share_of_atoms": 0.033, "formation_energy_eV_per_atom": -0.028, "structure_is_from": "the Materials Project"}], "energy_above_that_mixture_meV_per_atom": 28}, "notes_on_the_results": {"notes": ["The states at the Fermi level are averaged over about 0.1 eV. Its bands overlap so little that this average may be what gives it most of them, so they and the Sommerfeld coefficient are only rough.", "Through its 12 O, Ba1 shares faces with 4 Ba and 5 Ir, edges with 1 Ba and 2 Ir, and corners with 4 Ba and 2 Ir. Through its 12 O, Ba2 shares faces with 6 Ba and 4 Ir, and corners with 4 Ba and 5 Ir. Through its 6 O, Ir1 shares edges with 2 Ba and 2 Ir, and corners with 2 Ba and 4 Ir (Ir–O–Ir 130 to 132°). Through its 6 O, Ir2 shares faces with 6 Ba, and corners with 1 Ba and 5 Ir (Ir–O–Ir 132 to 180°). Through its 6 O, Ir3 shares faces with 3 Ba, an edge with 1 Ir, and corners with 4 Ba and 3 Ir (Ir–O–Ir 130 to 175°).", "In its magnetic order, a distortion shifts atoms by up to 0.01 Å, which is averaged out in the structure that is given.", "Any gap is under 0.05 eV, as the valence and conduction bands touch or nearly do. They are at most 0.01 eV apart.", "With spin–orbit coupling any gap is at most 0.01 eV."]}, "run_times": {"relaxation_and_ground_state": ["The learned potential PET-MAD, first guess at the structure, which DFT may not use (30 atoms): 20 s on 4 vCPUs (AMD EPYC).", "Our DFT code, r²SCAN single point, 12 runs (spin-polarised): from 37 s to 3.2 min (both of those: 30 atoms, 72 k-points, light settings) on 16 vCPUs, summing to 17 min.", "Our DFT code, r²SCAN relaxation, 7 runs (spin-polarised): from 73 s (30 atoms, 48 k-points, 7 steps) to 5.5 min (60 atoms, 60 k-points, 12 steps) on 16 vCPUs (AMD EPYC), summing to 17 min.", "Our DFT code, r²SCAN single point, 38 runs: from 10 s (30 atoms, 72 k-points, light settings) to 3.3 min (60 atoms, 128 k-points, spin-polarised) on 16 vCPUs, summing to 31 min.", "Our DFT code, r²SCAN relaxation (60 atoms, 60 k-points, spin-polarised, 13 steps): 38 min on 16 vCPUs (AMD EPYC).", "Our DFT code, r²SCAN single point with band energies, 3 runs (60 atoms, 128 k-points, spin-polarised): from 2.3 min (bands at 30 k-points) to 7.7 min (bands at 202 k-points) on 16 vCPUs, summing to 12 min.", "Our DFT code, r²SCAN single point with density of states (60 atoms, 3×3×3 k-mesh, 6×6×6 k-mesh for the density of states, spin-polarised): 3.5 min on 16 vCPUs (AMD EPYC).", "Our DFT code, r²SCAN+SOC single point with density of states (60 atoms, 3×3×3 k-mesh, 6×6×6 k-mesh for the density of states): 82 min on 16 vCPUs (AMD EPYC).", "Our DFT code, r²SCAN+SOC single point with band energies (60 atoms, 3×3×3 k-mesh, bands at 14 k-points): 32 min on 16 vCPUs (AMD EPYC).", "Together these used 62 vCPU-hours."]}}